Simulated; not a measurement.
{"formula": "BaY4Si3O13", "space_group": "P6_3", "property": "band gap under pressure", "method": {"name": "r²SCAN, from cells of slightly less and more volume with the shape and atoms relaxed, at 0 K", "program": "dft", "known_error": "In our tests of r²SCAN on nine mostly stiff crystals without moments, the gap's dE/d ln V was on average 1.0 eV from the measured one and its dE/dP 7 meV per GPa, though a soft crystal's error per GPa can be many times that."}, "notes": ["The remaining notes are on the crystal's structure and ground state.", "The gap in r²SCAN is typically 20 to 30% too narrow, by our tests."], "caution": "Some of these results are doubtful; see the notes after them.", "structure": {"cell": {"a": 9.41, "c": 7.017}, "sites": [["Ba", "2b", "1/3", "2/3", -0.0034], ["Y", "2b", "1/3", "2/3", 0.4982], ["Y", "6c", 0.005, 0.7709, 0.2453], ["Si", "6c", 0.0213, 0.6349, 0.7493], ["O", "2a", 0, 0, 0.2672], ["O", "6c", 0.1009, 0.7571, 0.9317], ["O", "6c", 0.0699, 0.7604, 0.5691], ["O", "6c", 0.1068, 0.5229, 0.7112], ["O", "6c", 0.1756, 0.4708, 0.2818]], "relaxed_in": "r²SCAN", "starting_structure": "a guess, made by putting other elements into a known structure and scaling its cell"}, "values": {"gap_slope_with_pressure_meV_per_GPa": null, "gap_slope_with_log_volume_eV": null, "least_direct_gap_slope_with_log_volume_eV": null, "hydrostatic_bulk_modulus_GPa": 136}, "ground_state": {"method": "r²SCAN", "program": "dft", "energy_above_hull_meV_per_atom": 23, "band_gap_eV": 5.19, "magnetic_order": "none"}, "notes_on_the_results": {"notes": ["With 2% less and more volume (steps of 0.02 in ln V), and the shape and atoms relaxed, the pressure changes by +2.86 and −2.58 GPa, which is a bulk modulus of 136 GPa. Each 1% of volume changes a by 0.35% and c by 0.30%.", "The r²SCAN gap changes by +38 meV when squeezed and by −26 meV when stretched. Those make no single slope. The squeezed side alone gives a dE/d ln V of −1.91 eV and the stretched side −1.31, and neither counts as a result.", "The least direct gap changes by +37 meV when squeezed and by −25 meV when stretched. Those make no single slope. The squeezed side alone gives a dE/d ln V of −1.86 eV and the stretched side −1.27, and neither counts as a result.", "Its elastic constants didn't settle whether the structure is mechanically stable, and these results are for it with its symmetry kept."]}, "run_times": {"this_property": ["r²SCAN relaxation in a fixed cell, 5 runs (42 atoms, 96 k-points): from 27 s (4 steps) to 93 s (6 steps) on 16 vCPUs, summing to 5.4 min.", "r²SCAN single point with band energies, 3 runs (42 atoms, 36 k-points): from 19 s (bands at 23 k-points) to 64 s (bands at 33 k-points) on 16 vCPUs, summing to 2.0 min.", "Together these used 2.0 vCPU-hours."]}}